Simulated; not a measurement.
{"formula": "Ag5Au4Ga", "space_group": "P-1", "property": "plasma frequency and Fermi velocity", "method": {"name": "r²SCAN", "program": "The DFT code and BoltzTraP2 26.3.1", "known_error": "In our tests on 28 metals, its plasma frequencies missed the measured ones by 13% in the median and were mostly too high, most of all in the magnets Fe and FeSn, at 1.7 and 2.6 times the measured."}, "notes": ["BoltzTraP2 interpolated the bands from 13321 irreducible k-points. The sums over the Fermi surface are at 300 K, without spin–orbit coupling. The plasma frequency is Drude's, unscreened. All electrons are taken to have one mean free path λ, which isn't calculated. Correlations that make electrons heavier are left out."], "values": {"plasma_frequency_eV": 6.81, "rms_fermi_velocity_1e5_m_per_s": 10.6, "resistivity_times_mean_free_path_1e-16_ohm_m2": 11.7, "lowest_plasma_frequency_eV": 6.32, "highest_plasma_frequency_eV": 7.1, "resistivity_times_mean_free_path_along_best_axis_1e-16_ohm_m2": 10.8, "resistivity_times_mean_free_path_along_worst_axis_1e-16_ohm_m2": 13.2}, "structure": {"cell": {"a": 4.983, "b": 5.802, "c": 6.465, "alpha": 76.48, "beta": 75.45, "gamma": 75.61}, "sites": [["Ag", "1a", 0, 0, 0], ["Ag", "2i", 0.2071, 0.2955, 0.6028], ["Ag", "2i", 0.3961, 0.0963, 0.2029], ["Au", "2i", 0.1951, 0.7908, 0.6091], ["Au", "2i", 0.3874, 0.6006, 0.1961], ["Ga", "1c", 0, 0.5, 0]], "relaxed_in": "r²SCAN", "starting_structure": "a calculated one from the Alexandria database"}, "ground_state": {"method": "r²SCAN", "program": "dft", "energy_above_hull_meV_per_atom": 32, "magnetic_order": "none"}, "notes_on_the_results": {"notes": ["The plasma frequency is 7.10 eV at 7° from the normal to the bc plane, 6.98 at 9° from the normal to the ab plane and 6.32 at 7° from b, with a root mean square of 6.81. On their own k-mesh, these sums have 0.27 states per eV and atom at the Fermi level.", "The resistivity times λ is 10.8 × 10⁻¹⁶ Ω m² at 7° from a, 11.5 at 9° from the normal to the ab plane and 13.2 at 11° from b, with a harmonic mean of 11.7."]}, "run_times": {"this_property": ["r²SCAN single point with band energies, 31 runs (10 atoms, 240 k-points): from 16 s (bands at 783 k-points) to 40 s (bands at 320 k-points) on 16 vCPUs (AMD EPYC), summing to 15 min.", "BoltzTraP2, band interpolation and Boltzmann transport, 3 runs (10 atoms, 6 bands): from 14 s (212 irreducible k-points) to 23 s (1,598 irreducible k-points) on 4 vCPUs (AMD EPYC), summing to 54 s.", "BoltzTraP2, band interpolation and Boltzmann transport, 2 runs (10 atoms, 6 bands): 45 s (4,591 irreducible k-points) and 7.8 min (13,321 irreducible k-points) on 32 vCPUs (AMD EPYC).", "Together these used 8.6 vCPU-hours."]}}